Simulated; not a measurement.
{"material": "amorphous Mo₆₃Si₃₇", "nominal_atomic_percent": {"Mo": 63.0, "Si": 37.0}, "how_its_cells_were_made": "The learned potential PET-MAD-S 1.6 cooled 6 melts of about 100 atoms (starting temperature 2300 to 2600 K) at 26 to 29 K/ps, with its pressure corrected to DFT's, to 45% of their starting temperature, and then to 300 K in a few ps. VASP, in r²SCAN at one k-point, without spin, then relaxed each glass's atoms and volume at 0 K. So fast a quench leaves more disorder than a real glass has, and the composition may really crystallise or unmix.", "cells": 6, "density": {"method": "The volume that VASP's r²SCAN gave after the learned potential's quench.", "known_error": "Against 31 measured amorphous metals it was 3% high on average, and its root-mean-square error in a change was 9%.", "g_per_cm3": 7.97}, "resistivity": {"method": "Calculated by the Kubo–Greenwood formula, in r²SCAN without spin, by our plane-wave PAW DFT code, at 500 eV on a shifted 3×3×3 mesh. The formula's delta function is broadened to a half-width of 0.1 eV at 1/e of its height. The cells' conductivities are averaged over the axes and then over the cells. The structure is VASP's relaxed one, with no thermal motion, so the temperature enters only by the Fermi function. Spin–orbit coupling, localisation beyond the cell, and a real sample's impurities, voids and surfaces are left out.", "known_error": "It narrowly missed our bar on 93 measured amorphous metals with under 40% of Mn, Fe and Co. It was about 10% low on average, and the root-mean-square error of the logarithm was 26% (32% among films), against 53% for one constant. By a split made afterwards, the 71 that are based on transition metals give 21% against 28%, with 83% of clearly different pairs in the right order, where our bar is 85%. All ten that measure over 300 µΩ cm came out at 0.4 to 0.7 of that. Only one of the 93 held nitrogen, and none was a boride or phosphide of an early transition metal.", "numerical_tests": "In tests on other cells, a 4×4×4 mesh moved seven resistivities by −2 to +7%. In PBEsol, 200 atoms moved three glasses' by about 1%, and raised a better conductor's by 19%. Our own sum on VASP's matrix elements agreed within 3% in three cells, in r²SCAN and PBEsol.", "cautions": ["Some of these results are doubtful; see the notes after them."], "at_300_k_microohm_cm": 166.0, "its_standard_error_over_the_cells": 4.0, "by_cell_microohm_cm": {"1": 178.0, "2": 149.0, "3": 161.0, "4": 167.0, "5": 172.0, "6": 174.0}, "at_other_broadenings_microohm_cm": {"0.05 eV": 169.0, "0.2 eV": 162.0, "0.4 eV": 154.0}, "notes_on_the_results": {"cautions": ["In cells 3, 5 and 6, the program found no broadening at which the conductivity is level at 300 K.", "Among the checked alloys that were calculated at 100 to 200 µΩ cm, one constant did as well as this method (22%), so a small difference from another such alloy may not be real."]}}, "thermal_conductivity": {"method": "The electrons' part is from the same Kubo–Greenwood sums, in r²SCAN without spin, by our plane-wave PAW DFT code. The vibrations' part is by the harmonic theory of Allen and Feldman, in r²SCAN without spin, by our plane-wave PAW DFT code. That relaxed the atoms of cells 1 and 2 again, and found the force constants by perturbation theory, at 500 eV and Γ with the levels smeared by 0.2 eV. They were interpolated to 4×4×4 wavevectors, and the theory's delta function was given a standard deviation of 0.66 meV. The structure is frozen at every temperature. Anharmonicity and the long free paths of sound waves are left out.", "known_error": "It failed our check on 17 totals from laboratories, with a root-mean-square error of the logarithm of 44%, against 42% for a guess from one resistivity for all. Without one paper's three Fe–Sn films, whose values are indirect, those are 27 and 39%. By a split made afterwards, the seven non-magnetic ones, all bulk glasses of Zr or Pd, give 9 and 15%, but are too few to judge by. The electrons' part has the resistivity's error. In five non-magnetic glasses the vibrations' part was 0.4 to 0.8 of what the measured total leaves after the Wiedemann–Franz law. Only room temperature was compared.", "total_at_300_k_w_per_m_k": 5.06, "electrons_part_at_300_k_w_per_m_k": 4.39, "their_lorenz_number_v2_per_k2": 2.43e-08, "vibrations_part_at_300_k_w_per_m_k": 0.67, "total_by_temperature_w_per_m_k": {"100 K": 1.97, "150 K": 2.79, "200 K": 3.56, "250 K": 4.31, "300 K": 5.06, "400 K": 6.54, "500 K": 8.05, "600 K": 9.58}}, "thermopower": {"method": "The same Kubo–Greenwood sums, in r²SCAN without spin, by our plane-wave PAW DFT code.", "known_error": "It isn't converged in the mesh or the broadening, and halving or doubling that flipped its sign in about a third of 270 alloys. In three papers' nine glasses, eight of them based on Ca or Ga, its sign was right, and its root-mean-square error was 4 µV/K, against 6 for guessing zero. It didn't follow their changes with composition.", "at_300_k_microvolt_per_k": -0.4, "its_standard_error_over_the_cells": 2.0, "at_other_broadenings_microvolt_per_k": {"0.05 eV": -4.2, "0.2 eV": -0.3}}, "density_of_states": {"method": "Our sums over the same levels, in r²SCAN without spin, by our plane-wave PAW DFT code, each broadened by exp(−x²/s²) with s = 0.15 eV, and counting both spins.", "known_error": "It wasn't checked against measurements. A measured Sommerfeld coefficient is larger than the bare one, by the electrons' coupling to vibrations and spins.", "at_the_fermi_level_per_ev_and_atom": 0.61, "bare_sommerfeld_coefficient_mj_per_k2_and_mole_of_atoms": 1.4, "by_depth_below_the_fermi_level_per_ev_and_atom": {"0.5 eV": 0.63, "1 eV": 0.7, "1.5 eV": 0.78, "2 eV": 0.88, "2.5 eV": 0.94, "3 eV": 0.94, "3.5 eV": 0.85, "4 eV": 0.77, "4.5 eV": 0.68, "5 eV": 0.56, "5.5 eV": 0.46, "6 eV": 0.41, "6.5 eV": 0.14, "7 eV": 0.0, "7.5 eV": 0.06, "8 eV": 0.17}}, "thermodynamics": {"method": "Our harmonic sums over the modes of cells 1 and 2, in r²SCAN without spin, by our plane-wave PAW DFT code, at constant volume and with no part for electrons or spins.", "known_error": "They weren't checked against measurements. They leave out anharmonicity, expansion, the glass transition and the configurational entropy.", "heat_capacity_j_per_g_k": {"100 K": 0.172, "150 K": 0.238, "200 K": 0.276, "250 K": 0.299, "300 K": 0.313, "400 K": 0.329, "500 K": 0.337, "600 K": 0.341}, "vibrational_entropy_at_300_k_j_per_k_and_mole_of_atoms": 27.4, "zero_point_energy_mev_per_atom": 42.7}, "run_times": ["r²SCAN ground state and Kubo–Greenwood sums in our DFT code, 6 runs (100 atoms): 160 to 203 s each on 16 vCPUs (AMD EPYC).", "r²SCAN relaxation, perturbation theory and Allen–Feldman sums in our DFT code, 2 runs (100 atoms): 432 to 469 s each on 16 vCPUs (AMD EPYC)."]}